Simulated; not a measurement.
{"formula": "Cu2Ga2Se3S", "space_group": "C2", "property": "a calculation that gave no result", "of": {"calculation": "a switching path"}, "method": {"name": "a switching path, for the crystal as relaxed in r²SCAN", "program": "The DFT code for the ground state"}, "notes": ["The remaining notes are on the crystal's structure and ground state.", "r²SCAN puts Cu's and Ag's filled d levels too high, so such a compound's gap is typically 0.6 to 1.1 eV too narrow, and can close."], "structure": {"cell": {"a": 12.236, "b": 5.542, "c": 5.526, "beta": 116.53}, "sites": [["Cu", "4c", 0.1177, 0, 0.8518], ["Ga", "4c", 0.1232, 0.4804, 0.3787], ["Se", "2a", 0, 0.7396, 0], ["Se", "4c", 0.2502, 0.735, 0.7568], ["S", "2b", 0, 0.2409, 0.5]], "relaxed_in": "r²SCAN", "starting_structure": "a calculated one from the Open Quantum Materials Database"}, "ground_state": {"method": "r²SCAN", "program": "dft", "energy_above_hull_meV_per_atom": 4, "magnetic_order": "none"}, "notes_on_the_results": {"notes": ["The polarisation would be the change from a reference, a non-polar structure halfway to the reversed crystal, and each one that DFT was given couldn't be relaxed, or changed too far as it relaxed. The search found only far references, which take a large shear, or a shift of over 1.2 Å for some atom or 0.56 Å as a root mean square. A real crystal may well not switch by so long a route. Of six far references that were found, DFT was given only the nearest two."]}, "run_times": {"this_calculation": ["The learned potential PET-OMat, screening of polarisation-switching paths (8 atoms, 6 paths): 23 s on 4 vCPUs (AMD EPYC).", "r²SCAN relaxation (8 atoms, 120 k-points, 20 steps): 57 s on 4 vCPUs (AMD EPYC).", "r²SCAN relaxation, 5 runs (8 atoms): from 13 s (225 k-points, 8 steps) to 36 s (135 k-points, 28 steps) on 16 vCPUs (AMD EPYC), summing to 1.9 min.", "r²SCAN single point (8 atoms, 525 k-points): 11 s on 16 vCPUs (AMD EPYC).", "Together these used 39 vCPU-minutes."]}}